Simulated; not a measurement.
{"formula": "Cu4SnS4", "space_group": "Pnma", "property": "orbital make-up of the electronic states", "method": {"name": "r²SCAN, with Löwdin's projections of the states", "program": "our DFT code", "known_error": "In our tests on 61 crystals, our DFT code and VASP agreed within 0.05 eV on a centre and 1 point on a share nine times in ten, but another choice of orbitals often changes a share by 10 to 60% of itself, and typically moves a centre by 0.1 eV, or by 0.3 for an early metal's d and 0.7 for a metal's p."}, "notes": ["Our DFT code projects the states on free atoms' orbitals, made orthogonal by Löwdin's method, and our own script averages over energy, so counts and shares are approximate.", "A shell's centre is the mean energy of the middle 80% of its filled states, over all its element's atoms, and its marks are the means around their 10% and 90% points. Its count includes its share of the bonds, so a formally empty shell has one too.", "Energies are from the Fermi level, and states are counted down to −12 eV, or −17 for Sn 5s, Sn 5p and S 3p. A shell may have gaps between its marks, so its centre is a mean and needn't be a level. Weight in a distant band can pull a mark far out, and the centre too.", "Densities of states are of both spins, and are converged to about 5%, except beside narrow peaks and in dips. Those at the Fermi level are averaged over about 0.1 eV, so beside a steep edge they take in its tail.", "The rest of the states lies in shells that aren't named, such as most elements' outer s, or in no orbital, as between the atoms. Most metals' empty p shells aren't projected on, so their neighbours' counts and shares take in part of that weight.", "These states are calculated without spin–orbit coupling, which would split Sn 5p.", "The remaining notes are on the crystal's structure and ground state.", "r²SCAN puts Cu's and Ag's filled d levels too high, so such a compound's gap is typically 0.6 to 1.1 eV too narrow, and can close."], "values": {"filled_shells": {"Cu 3d": {"electrons_per_atom": 9.8, "centre_eV": -2.36, "lower_mark_eV": -4.3, "upper_mark_eV": -1.2}, "Sn 5s": {"electrons_per_atom": 1.3, "centre_eV": -8.8, "lower_mark_eV": -14.9, "upper_mark_eV": -2.8}, "Sn 5p": {"electrons_per_atom": 1.9, "centre_eV": null, "lower_mark_eV": null, "upper_mark_eV": -1.6}, "S 3p": {"electrons_per_atom": 4.8, "centre_eV": -4.6, "lower_mark_eV": -6.8, "upper_mark_eV": -1.1}}, "states_at_the_fermi_level_per_eV_per_atom": 0.006, "mean_states_per_eV_per_atom_in_ranges_from_the_fermi_level": {"−1.5 to 0 eV": 0.72, "−0.3 to 0 eV": null, "0 to 0.3 eV": 0.004, "0 to 1.5 eV": 0.15}, "shares_at_the_fermi_level_percent": {"S 3p": 49, "Cu 3d": 46, "Sn 5s": 1, "Sn 5p": 1, "the rest": 3}, "states_at_the_fermi_level_per_eV_per_atom_of_its_element": {"Cu 3d": 0.006, "Sn 5s": 0.0, "Sn 5p": 0.0, "S 3p": 0.007}}, "structure": {"cell": {"a": 13.453, "b": 7.608, "c": 6.429}, "sites": [["Cu", "4c", 0.0742, 0.25, 0.0997], ["Cu", "4c", 0.1663, 0.25, 0.435], ["Cu", "8d", 0.1664, 0.5132, 0.8849], ["Sn", "4c", 0.418, 0.25, 0.8865], ["S", "4c", 0.0904, 0.25, 0.7483], ["S", "4c", 0.419, 0.25, 0.2694], ["S", "8d", 0.1755, 0.0018, 0.2428]], "relaxed_in": "r²SCAN", "starting_structure": "a calculated one from the Materials Project"}, "ground_state": {"method": "r²SCAN", "program": "our DFT code", "energy_above_hull_meV_per_atom": 55, "magnetic_order": "none"}, "notes_on_the_results": {"notes": ["Part of Sn 5p lies far down, among the s bands, which pull its lower mark down to −14.4 eV, and can pull its centre too, which comes out at −6.63 eV, so neither is given as a value.", "No value is given for the mean density of states from −0.3 to 0 eV, since the k-mesh may be too coarse for it.", "Within 1.5 eV of the Fermi level the density of states, per eV and atom and averaged over about 0.1 eV, is highest (1.19) at the lower end of that range. Unaveraged, it is under 0.002, as in a gap or a very light band, from about +1.27 to +1.67 eV."]}, "run_times": {"this_property": ["Our DFT code, r²SCAN single point with density of states (36 atoms, 90 k-points, 450-point k-mesh for the density of states): 2.3 min on 16 vCPUs (AMD EPYC)."]}}